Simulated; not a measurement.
{"title": "The residual resistivity of Ir (fcc) with Ga on sites of Ir, 2.9 for each 100 of all its sites", "composition, at.%": {"Ir": 97.1, "Ga": 2.9}, "the perfect crystal": "Ir (fcc), Fm-3m (225)", "series": ["The residual resistivity of Ir (fcc) with Ga on sites of Ir", "The residual resistivity of Ir (fcc) with defects, about 3 for each 100 of all the crystal's sites", "The residual resistivity of metals with Ga on sites of the host, about 3 for each 100 of all the crystal's sites"], "method": "The Kubo–Greenwood formula, summed by our own script on the levels and velocities of plane-wave PAW DFT in VASP 6.6.1, in r²SCAN, PBEsol and LDA, all on structures that PBEsol relaxed at 400 eV on 2×2×2 k-points. Each method has one self-consistent run on each cell, on 8 other inequivalent k-points, at 400 eV, with a Gaussian smearing of 0.1 eV and the PBE PAW datasets Ga and Ir. The runs have no spin, and no moments were tried. A periodic cell conducts perfectly by itself, so each one's conductivity, as a mean over directions, was summed with an added scattering rate η of 0.1 to 0.5 eV (a Lorentzian's half width), and fitted to 1/(ρ + aη) + cη. The result is the cells' mean ρ, and the extrapolation is our own. The atoms are at rest, so it leaves out phonons, as well as grain boundaries, surfaces, spin–orbit coupling and localisation beyond the cell.", "structures found by": "Three supercells of different shapes each had 208 Ir sites. In each, 6 random Ir atoms were replaced by Ga. Each cell was shaken and relaxed on the learned potential PET-MAD, and PBEsol then relaxed its atoms and its cell. The disorder is frozen in, and wasn't annealed. We didn't calculate whether the crystal would hold so much, or would hold it in this form, so a real film may instead have other defects, clusters or a second phase.", "our tests": "We compared about 680 of our results with about 3 defects for each 100 sites, in PBEsol, with the dilute limit by another method and program, which they needn't match exactly. In hosts with ample carriers, about 530 defects with no spin gave a median of 0.99 times that limit, with four fifths between 0.78 and 1.22 times, and all between 0.3 and 2.5. Another 70 weak scatterers, whose limit is under 5 µΩ·cm, gave 0.8 to 2.3 times, and 34 that were run with spin 0.2 to 1.9. In semimetals and other hosts with few carriers, 46 gave 0.1 to 3.3 times. That leaves out the cases that we call unresolved and ten whose guests lay in another place, and no larger amount was compared. The functionals share these errors, so their spread is no bound on them.", "lab check": "This method narrowly passed its lab check on crystals. r²SCAN (or PBEsol, for three with moments) was off by a factor of 1.32 on average, where our limit for passing is 1.35, against the measured residual resistivities of 21 crystals with 2 to 26% of vacancies or solutes. It gave 0.6 to 1.3 times the measured value, but 3.5 times for one nitride whose perfect crystal is unstable. It put in the right order all ten pairs that differ only in amount, and whose measured values differ by over 20%. None had interstitials or exchanged atoms, and none was of NiAl, TiN, Ru, Mo, Rh or Ir.", "results": {"r²SCAN": {"the residual resistivity, in µΩ·cm": 11.2, "the same from each cell alone, µΩ·cm": [10, 12.1, 11.4], "the same from η of 0.2 to 0.6 eV, µΩ·cm": 11.9, "the same for the perfect crystal, which should give zero, µΩ·cm": 0.1, "states at the Fermi level, per eV and atom": 0.84, "the perfect crystal's states there": 0.81}, "PBEsol": {"the residual resistivity, in µΩ·cm": 11.5, "the same from each cell alone, µΩ·cm": [10.5, 12.4, 11.6], "the same from η of 0.2 to 0.6 eV, µΩ·cm": 12.2, "the same for the perfect crystal, which should give zero, µΩ·cm": 0.1, "states at the Fermi level, per eV and atom": 0.88, "the perfect crystal's states there": 0.84}, "LDA": {"the residual resistivity, in µΩ·cm": 11.4, "the same from each cell alone, µΩ·cm": [10.3, 12.2, 11.6], "the same from η of 0.2 to 0.6 eV, µΩ·cm": 12.0, "the same for the perfect crystal, which should give zero, µΩ·cm": 0.1, "states at the Fermi level, per eV and atom": 0.88, "the perfect crystal's states there": 0.84}}, "the methods' range, as % of their mean": 3, "the resistivity over the number of defects for each 100 of all the sites, µΩ·cm": {"r²SCAN": 3.9, "PBEsol": 4.0, "LDA": 4.0}, "each element's rough share of the states at the Fermi level within the atoms' spheres, in r²SCAN, %": {"Ir": 100, "Ga": 0}, "the relaxed cells, in PBEsol": {"density, g/cm³": 22.2, "the perfect crystal's density, g/cm³": 22.6, "swelling over the perfect crystal with as many sites, % by volume (unsure by 0.5 points or more)": 0.0, "the largest principal strain of any cell against the perfect crystal, at equal volumes, % (unsure by up to 2 points)": 0.1, "rms move of the atoms from their sites, Å": 0.01, "shortest and typical distance from an atom of the first element to the nearest of the second, Å": {"Ga–Ga": [2.8, 4.49], "Ga–Ir": [2.66, 2.69], "Ir–Ir": [2.67, 2.7]}}, "the first cell": {"vectors, Å": [[3.836, -9.586, 9.586], [3.832, -7.671, -11.503], [13.413, 5.75, 0.003]], "atoms, Å": [["Ga", 15.33, -0.01, -3.84], ["Ga", 11.5, -7.68, 7.68], ["Ga", 3.85, -1.94, -1.94], ["Ga", 11.49, 1.92, 1.92], ["Ga", 3.84, 0.07, 0.0], ["Ga", 3.83, -1.96, 1.94], ["Ir", 17.26, -3.84, -9.58], ["Ir", 17.25, -5.77, -7.66], ["Ir", 17.25, -7.67, -5.75], ["Ir", 15.33, -11.51, -3.84], ["Ir", 17.25, -9.59, -3.83], ["Ir", 19.16, -7.68, -3.83], ["Ir", 15.34, -13.4, -1.91], ["Ir", 17.25, -11.52, -1.91], ["Ir", 19.16, -9.59, -1.91], ["Ir", 11.51, -5.75, -9.59], ["Ir", 13.4, -3.83, -9.59], ["Ir", 15.33, -1.93, -9.58], ["Ir", 9.59, -9.59, -7.66], ["Ir", 11.5, -7.67, -7.67], ["Ir", 13.41, -5.75, -7.67], ["Ir", 15.34, -3.85, -7.68], ["Ir", 9.58, -11.51, -5.75], ["Ir", 11.5, -9.59, -5.75], ["Ir", 13.41, -7.67, -5.76], ["Ir", 15.33, -5.75, -5.76], ["Ir", 17.24, -3.84, -5.75], ["Ir", 9.58, -13.42, -3.83], ["Ir", 11.49, -11.5, -3.83], ["Ir", 13.41, -9.59, -3.84], ["Ir", 15.33, -7.67, -3.84], ["Ir", 17.25, -5.76, -3.83], ["Ir", 9.57, -15.32, -1.92], ["Ir", 11.5, -13.43, -1.92], ["Ir", 13.41, -11.51, -1.92], ["Ir", 15.33, -9.59, -1.92], ["Ir", 17.25, -7.67, -1.91], ["Ir", 15.33, -11.49, 0.01], ["Ir", 17.25, -9.59, 0.0], ["Ir", 19.17, -7.68, 0.01], ["Ir", 5.76, -7.68, -9.6], ["Ir", 7.65, -5.75, -9.56], ["Ir", 9.58, -3.84, -9.58], ["Ir", 5.74, -9.59, -7.66], ["Ir", 7.67, -7.67, -7.67], ["Ir", 9.59, -5.76, -7.67], ["Ir", 11.5, -3.83, -7.67], ["Ir", 13.42, -1.92, -7.66], ["Ir", 15.32, 0.0, -7.66], ["Ir", 5.75, -11.51, -5.75], ["Ir", 7.67, -9.58, -5.76], ["Ir", 9.58, -7.67, -5.75], ["Ir", 11.49, -5.75, -5.74], ["Ir", 13.42, -3.84, -5.76], ["Ir", 15.33, -1.92, -5.75], ["Ir", 7.65, -11.5, -3.84], ["Ir", 9.59, -9.6, -3.84], ["Ir", 11.5, -7.67, -3.83], ["Ir", 13.42, -5.75, -3.84], ["Ir", 15.34, -3.83, -3.84], ["Ir", 7.67, -13.41, -1.92], ["Ir", 9.58, -11.51, -1.92], ["Ir", 11.5, -9.58, -1.91], ["Ir", 13.41, -7.67, -1.91], ["Ir", 15.33, -5.75, -1.92], ["Ir", 17.25, -3.84, -1.91], ["Ir", 7.67, -15.34, 0.0], ["Ir", 9.58, -13.42, 0.0], ["Ir", 11.5, -11.51, 0.0], ["Ir", 13.42, -9.59, 0.01], ["Ir", 15.33, -7.67, 0.0], ["Ir", 17.25, -5.76, 0.0], ["Ir", 13.41, -11.5, 1.92], ["Ir", 15.32, -9.59, 1.91], ["Ir", 17.24, -7.67, 1.92], ["Ir", 3.83, -7.67, -7.66], ["Ir", 5.76, -5.76, -7.68], ["Ir", 7.67, -3.83, -7.66], ["Ir", 5.75, -7.67, -5.76], ["Ir", 7.66, -5.75, -5.75], ["Ir", 9.59, -3.84, -5.75], ["Ir", 11.5, -1.92, -5.75], ["Ir", 13.41, 0.0, -5.75], ["Ir", 5.75, -9.6, -3.84], ["Ir", 7.67, -7.67, -3.84], ["Ir", 9.6, -5.75, -3.84], ["Ir", 11.49, -3.84, -3.83], ["Ir", 13.41, -1.93, -3.84], ["Ir", 5.75, -11.51, -1.92], ["Ir", 7.67, -9.59, -1.92], ["Ir", 9.57, -7.66, -1.92], ["Ir", 11.5, -5.76, -1.91], ["Ir", 13.41, -3.83, -1.92], ["Ir", 15.33, -1.92, -1.91], ["Ir", 7.67, -11.5, 0.0], ["Ir", 9.58, -9.59, 0.0], ["Ir", 11.5, -7.67, 0.0], ["Ir", 13.42, -5.75, 0.0], ["Ir", 15.33, -3.85, 0.01], ["Ir", 7.67, -13.42, 1.92], ["Ir", 9.58, -11.5, 1.92], ["Ir", 11.5, -9.58, 1.92], ["Ir", 13.41, -7.67, 1.92], ["Ir", 15.34, -5.75, 1.92], ["Ir", 17.24, -3.83, 1.92], ["Ir", 13.42, -9.58, 3.84], ["Ir", 15.33, -7.67, 3.83], ["Ir", 17.25, -5.76, 3.83], ["Ir", 3.84, -5.76, -5.76], ["Ir", 5.74, -3.84, -5.75], ["Ir", 7.67, -1.93, -5.77], ["Ir", 3.84, -7.67, -3.82], ["Ir", 5.74, -5.75, -3.84], ["Ir", 7.66, -3.84, -3.84], ["Ir", 9.57, -1.92, -3.83], ["Ir", 11.5, -0.01, -3.83], ["Ir", 13.41, 1.92, -3.83], ["Ir", 5.75, -7.67, -1.92], ["Ir", 7.67, -5.76, -1.92], ["Ir", 9.58, -3.83, -1.92], ["Ir", 11.51, -1.93, -1.92], ["Ir", 13.4, -0.01, -1.91], ["Ir", 5.75, -9.59, 0.0], ["Ir", 7.67, -7.68, 0.0], ["Ir", 9.58, -5.74, 0.0], ["Ir", 11.49, -3.83, 0.0], ["Ir", 13.41, -1.93, 0.0], ["Ir", 15.32, 0.0, -0.01], ["Ir", 5.75, -11.5, 1.91], ["Ir", 7.67, -9.59, 1.92], ["Ir", 9.58, -7.66, 1.92], ["Ir", 11.5, -5.75, 1.92], ["Ir", 13.42, -3.84, 1.92], ["Ir", 15.33, -1.93, 1.92], ["Ir", 7.67, -11.51, 3.84], ["Ir", 9.58, -9.58, 3.84], ["Ir", 11.5, -7.67, 3.84], ["Ir", 13.42, -5.75, 3.84], ["Ir", 15.34, -3.84, 3.84], ["Ir", 13.42, -7.67, 5.75], ["Ir", 15.34, -5.74, 5.77], ["Ir", 17.25, -3.84, 5.75], ["Ir", 5.75, -13.42, 3.83], ["Ir", 3.83, -3.84, -3.84], ["Ir", 5.76, -1.92, -3.85], ["Ir", 7.66, -0.01, -3.85], ["Ir", 3.83, -5.75, -1.92], ["Ir", 5.75, -3.84, -1.91], ["Ir", 7.66, -1.91, -1.92], ["Ir", 9.58, -0.01, -1.92], ["Ir", 11.49, 1.92, -1.91], ["Ir", 13.42, 3.83, -1.91], ["Ir", 3.84, -7.67, 0.0], ["Ir", 5.76, -5.75, 0.01], ["Ir", 7.66, -3.84, 0.0], ["Ir", 9.57, -1.92, 0.0], ["Ir", 11.49, 0.0, 0.01], ["Ir", 13.41, 1.91, 0.0], ["Ir", 5.76, -7.67, 1.92], ["Ir", 7.66, -5.76, 1.91], ["Ir", 9.58, -3.84, 1.92], ["Ir", 11.5, -1.91, 1.92], ["Ir", 13.41, -0.01, 1.92], ["Ir", 5.75, -9.59, 3.84], ["Ir", 7.66, -7.67, 3.83], ["Ir", 9.59, -5.75, 3.83], ["Ir", 11.5, -3.83, 3.83], ["Ir", 13.41, -1.92, 3.84], ["Ir", 15.33, -0.01, 3.84], ["Ir", 5.74, -11.52, 5.74], ["Ir", 7.67, -9.58, 5.75], ["Ir", 9.58, -7.67, 5.75], ["Ir", 11.5, -5.75, 5.75], ["Ir", 13.42, -3.85, 5.75], ["Ir", 15.33, -1.92, 5.75], ["Ir", 13.42, -5.74, 7.67], ["Ir", 15.34, -3.82, 7.67], ["Ir", 1.91, -3.84, -1.91], ["Ir", 5.75, 0.0, -1.92], ["Ir", 3.83, -3.86, 0.0], ["Ir", 5.74, -1.9, 0.0], ["Ir", 7.65, 0.0, 0.01], ["Ir", 9.58, 1.92, 0.0], ["Ir", 11.51, 3.85, -0.01], ["Ir", 3.83, -5.75, 1.92], ["Ir", 5.76, -3.83, 1.92], ["Ir", 7.65, -1.93, 1.93], ["Ir", 9.58, -0.01, 1.91], ["Ir", 3.84, -7.66, 3.83], ["Ir", 5.75, -5.75, 3.83], ["Ir", 7.67, -3.84, 3.84], ["Ir", 9.57, -1.92, 3.83], ["Ir", 11.5, -0.01, 3.85], ["Ir", 5.76, -7.68, 5.76], ["Ir", 7.67, -5.75, 5.75], ["Ir", 9.58, -3.84, 5.75], ["Ir", 11.5, -1.93, 5.76], ["Ir", 5.75, -9.59, 7.67], ["Ir", 7.68, -7.67, 7.66], ["Ir", 9.58, -5.75, 7.67], ["Ir", 1.93, -1.9, 0.0], ["Ir", 5.76, 1.94, 0.01], ["Ir", 1.9, -3.84, 1.91], ["Ir", 5.76, 0.0, 1.92], ["Ir", 3.83, -3.85, 3.84], ["Ir", 3.84, -5.76, 5.76], ["Ir", 3.83, -7.66, 7.67], ["Ir", 0.02, 0.0, 0.0]]}, "run_times": ["relaxations with the learned potential PET-MAD, and not DFT, 4 runs (208 atoms): 30 to 32 s each on 4 vCPUs (AMD EPYC).", "PBEsol relaxation, in VASP, 4 runs (208 atoms): 1,807 to 3,234 s each on 32 vCPUs (AMD EPYC).", "r²SCAN single point with optical matrix elements, in VASP, 6 runs (208 atoms): 3,081 to 7,727 s each on 32 vCPUs (AMD EPYC, Intel Xeon).", "PBEsol single point with optical matrix elements, in VASP, 6 runs (208 atoms): 2,370 to 5,879 s each on 32 vCPUs (AMD EPYC, Intel Xeon).", "LDA single point with optical matrix elements, in VASP, 6 runs (208 atoms): 1,721 to 11,735 s each on 32 vCPUs (AMD EPYC, Intel Xeon)."]}